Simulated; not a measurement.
{"step": "MoCp2Cl2* → MoCp2Cl* + Cl*", "covered_by": "(Cp)*, 3 in the cell, or 1.7 a nm²", "abbreviations": {"Cp": "cyclopentadienyl, C5H5"}, "face": "Mo(110)", "about": "Part of a network of reactions for the thermal atomic layer deposition of Mo on itself. The slab was cut from the crystal at rev-vdW-DF2's lattice (a = 3.149 Å), and is 6.7 Å thick, with its lowest 50% of atoms held. In rev-vdW-DF2's tests of this slab with Cl, CO and an adatom, a finer k-mesh than the energies' moved an energy of adsorption by up to 0.03 eV (1.5%), a wider cell (where the site was the same) by 0.02 eV (0.8%), and more held layers by 0.02 eV (0.9%), where the percentages are of those energies' mean size. ", "method": "Plane-wave PAW DFT in our DFT code. rev-vdW-DF2 made the structures and vibrations, from starts that learned potentials proposed, and r²SCAN+rVV10, optB88-vdW and RPBE are single points on those structures. optB88-vdW is close kin to rev-vdW-DF2, so their agreement shows little. RPBE has no dispersion, so it binds large fragments too weakly, to the slab and to each other. A star marks what is adsorbed. Energies are electronic, with no zero-point energy unless they say so. PET-MAD ran with D3 dispersion. The slab is Mo100, with its lowest 50 atoms held, in a cell of 1.75 nm² by 27.5 Å, with a dipole correction. Its k-mesh is 2×2 shifted for structures and 3×3 for energies, which are extrapolated from a Gaussian smearing of 0.2 eV. Each energy had a search for lower electronic states. rev-vdW-DF2's also tested for a magnet, and the other methods have spin only where it found one. In a bond or a structure the slab's atoms are marked (s) and the layer's (l), and z is from the slab's highest atom under the layer alone. Atoms count as bonded within 1.22 times the sum of their covalent radii plus 0.1 Å, and hollows of different stacking aren't told apart. Wavenumbers are with the slab held still, so by the reduced mass the stretch of a bond to one of its atoms is too low, by up to about half where that atom is much the lighter. The layer is held still too, so the stretch of a heavy atom's bond to one of its light atoms can be several times too low. The layer's copies are spectators, and whatever the equation names is added to them. Every structure has that same count, which stay whole on the slab but are arranged anew, and its energy is taken against the layer alone, as its own search arranged it, which needn't be the lowest way. What is added can squeeze the spectators into the rest of a small cell, which can cost more than on a wide face at this coverage. Only a metal atom that is added, bare or in a complex, may bond to spectators, and not if one of its ligands is their like. Any other bond to one counts as another species, and so as another step. Whether such a layer would form, or last at a process's temperature, isn't tested here. Each reactant and product is at its lowest found, in a cell of its own with the whole layer. But MoCp2Cl2* was sought by landing the free molecule, so a lower form may lie behind a barrier. A path may pass through such a form, and the values still count from the given one.", "the_layer_alone_in_rev-vdW-DF2": {"copies_by_their_bonds": {"C to 1 Mo; C to 2 Mo (×4)": 3}}, "search": "The learned potential PET-MAD began 18 scans and 40 guesses with the bonds half made, tried tops in 112 further arrangements of the spectators, and refined the lowest. A further search put DFT's top on the clean face among the spectators. DFT tried only the lowest few paths, and a lower one may exist. Moves between sites, of the spectators too, are taken to be faster than the step.", "known_errors": ["Against 15 barriers of small molecules on Ru, Rh, Ir and NiAl, derived from measurements (three are those of functionals that match molecular beams, one of them RPBE), the mean absolute error was 0.41 eV (46% of the mean size) in rev-vdW-DF2, 0.50 (55%) in r²SCAN+rVV10, 0.35 (39%) in optB88-vdW and 0.16 (18%) in RPBE. On average rev-vdW-DF2 put the 7 from the gas 0.56 eV (77%) too low, the 5 splittings on the surface 0.29 eV (31%) too low and the 3 recombinations 0.28 eV (22%) too high. In rev-vdW-DF2, 29 differences between them of over 0.2 eV (0.87 on average) were 58% off, and 86% had the right sign. So rev-vdW-DF2 missed our pass mark (0.2 eV and 25%, with differences under 50% off and 85% right in sign). RPBE met it. Trends between faces are barely tested. No measured case had a halogen, a precursor or a large ligand, or was on Mo or a silicide.", "In all 26 whole reactions that were checked against tabulated enthalpies (of metal halides, carbonyls and RuO₄), all four methods put the way from the gaseous precursor to the film too far uphill, by a mean 1.6 to 1.9 eV a molecule (47% to 57% of the mean size). Their spread doesn't show this error, and how it's shared among the steps is unknown.", "That check is of clean faces. Among spectators only two values were checked, water's binding among O on Ru and CO's barrier to burning among O on Rh (with 0.44 of a layer, against the measured 0.5), and the mean absolute error was 0.18 eV (20% of the mean size) in rev-vdW-DF2, 0.33 (37%) in r²SCAN+rVV10, 0.18 (21%) in optB88-vdW and 0.27 (30%) in RPBE. These are too few for a pass.", "A lower arrangement may exist. A fragment that is no step's reactant has seldom had such a start.", "Of 161 random states and tops on covered faces, a search twice as long from another seed found one lower by over 0.1 eV for 29 (18%), by 1.12 eV at most, and only a higher one for 25. It found one for 1 of the 2 that had none.", "In 14 random cases with no spin in the narrower cells, VASP's r²SCAN+rVV10 gave the saddles' heights over their two ends within 0.008 eV of this program's on average (1.0% of their mean size), and 0.04 eV at worst."], "outcome": "On the lowest proposed path DFT couldn't converge this step's saddle, so the barrier is only an estimate, which may be too high or too low. The top is no stationary point: DFT relaxed it with its reacting coordinates held where PET-MAD's path was highest, and with springs on any other bond within the adsorbate that was about to part. ", "top_above_the_reactants_eV": {"clean": {"rev-vdW-DF2": 0.26, "r²SCAN+rVV10": 0.28, "optB88-vdW": 0.28, "RPBE": 0.29}}, "top_above_the_free_molecule_eV": {"clean": {"rev-vdW-DF2": -3.02, "r²SCAN+rVV10": -3.32, "optB88-vdW": -2.81, "RPBE": -0.64}}, "in_rev-vdW-DF2": {"apart": {"MoCp2Cl2*": "C to 2 Mo (×3); C to 1 Mo (×2); H to 1 Mo; Cl to 2 Mo"}, "at_the_top": {"bonds_to_the_slab_Å": {"C2–Mo(s)": [2.47, 2.51], "C4–Mo(s)": [2.23], "C6–Mo(s)": [2.34, 2.47], "C8–Mo(s)": [2.23], "H9–Mo(s)": [1.92], "C10–Mo(s)": [2.38, 2.58], "Cl22–Mo(s)": [2.52, 2.66]}, "own_bonds_Å": {"C2–C4": 1.47, "C4–C6": 1.48, "Mo1–C8": 2.15, "C6–C8": 1.49, "Mo1–H9": 2.1, "C8–H9": 1.25, "C2–C10": 1.48, "C8–C10": 1.48, "Mo1–C12": 2.2, "Mo1–C14": 2.25, "C12–C14": 1.44, "Mo1–C16": 2.33, "C14–C16": 1.43, "Mo1–C18": 2.38, "C16–C18": 1.42, "Mo1–C20": 2.26, "C12–C20": 1.44, "C18–C20": 1.43, "Mo1–Cl22": 2.57, "Mo1–Cl23": 2.37}, "bader_charge_e": -1.6, "bader_charges_e": {"Mo1": 1.29, "C2": -0.23, "C4": -0.2, "C6": -0.32, "C8": -0.38, "C10": -0.23, "C12": -0.14, "C14": -0.13, "C16": -0.11, "C18": -0.14, "C20": -0.15, "Cl22": -0.66, "Cl23": -0.59}, "work_function_eV": {"the_layer_alone": 3.71, "with_it": 3.87}, "wavenumbers_cm-1": "17 39 44 68 73 88 101 123 129 145 153 182 197 223 261 299 313 336 359 366 388 551 561 566 578 649 689 698 724 743 763 768 783 805 808 829 844 857 896 902 935 946 969 986 1011 1031 1037 1092 1100 1165 1188 1229 1231 1255 1284 1328 1343 1385 1397 1482 2820 2996 3041 3043 3075 3098 3125 3142 3155", "to_the_nearest_spectators_Å": ["H5–H(l) 2.26", "Cl22–H(l) 2.81", "Cl22–H(l) 3.00"]}}, "notes": ["Past the top further bonds part, to give MoH(cyclo[CCHCHCHCH])CpCl* + Cl*, so the path doesn't end at the equation's products."], "doubts": ["The barrier to getting through the layer from the gas has no estimate here, and may be what limits this step.", "Some of these results are doubtful; see the notes after them."], "notes_on_the_results": {"doubts": ["In rev-vdW-DF2 1 of 5 starts of MoCp2Cl2* didn't stay as they were. The lowest of those became MoH(cyclo[CCHCHCHCH])(Cp)* + 2 Cl*, 4.20 eV below the given state, which may be short-lived.", "In rev-vdW-DF2 1 of 5 starts of MoCp2Cl2* on the clean face didn't stay as they were. The lowest of those became Mo(cyclo[CCHCHCHCH])CpCl* + Cl* + H*, 3.15 eV below the given state, which may be short-lived.", "On PET-MAD 28 of 64 starts of MoCp2Cl2* on the clean face broke up, so it may split as it lands. Its state is only the lowest that stayed whole."]}, "run_times": ["a search for a fragment's layers with the learned potential PET-MAD (190 atoms): 2,971 s on 16 vCPUs (AMD EPYC).", "anneals by molecular dynamics, and relaxations with a learned potential, and not DFT (130 atoms): 124 s on one shared H100.", "relaxations with a learned potential, and not DFT (130 atoms): 2 s on one shared H100.", "rev-vdW-DF2 relaxation of a slab in our DFT code, 4 runs (130 atoms): 155 to 189 s each on 16 vCPUs (AMD EPYC).", "rev-vdW-DF2 single point on a slab in our DFT code, with a search for lower electronic states, 2 runs (130 atoms): 338 to 773 s each on 16 vCPUs (AMD EPYC, Intel Xeon).", "a search for a fragment's poses with the learned potential PET-MAD (123 atoms): 696 s on 16 vCPUs (AMD EPYC).", "a search for a step's saddles with the learned potential PET-MAD, 3 runs (123 to 153 atoms): 1,803 to 3,970 s each on 16 vCPUs (AMD EPYC, Intel Xeon).", "a search for a fragment's poses among spectators with the learned potential PET-MAD (153 atoms): 1,119 s on 16 vCPUs (Intel Xeon).", "rev-vdW-DF2 search for a saddle and its ends in our DFT code, with the learned potential PET-MAD choosing the steps (153 atoms): 21,453 s on 16 vCPUs (Intel Xeon).", "a run of our DFT code that needed more memory, 2 runs (130 to 153 atoms): 311 to 328 s each on 16 vCPUs (AMD EPYC, Intel Xeon).", "rev-vdW-DF2 single point on a slab in our DFT code, with a search for lower electronic states, 2 runs (130 to 153 atoms): 331 to 905 s each on 32 vCPUs (AMD EPYC, Intel Xeon).", "r²SCAN+rVV10 single point on a slab in our DFT code, with a search for lower electronic states, 2 runs (130 to 153 atoms): 785 to 1,074 s each on 16 vCPUs (Intel Xeon).", "optB88-vdW single point on a slab in our DFT code, with a search for lower electronic states, 2 runs (130 to 153 atoms): 175 to 195 s each on 16 vCPUs (Intel Xeon).", "RPBE single point on a slab in our DFT code, with a search for lower electronic states, 2 runs (130 to 153 atoms): 107 to 233 s each on 16 vCPUs (AMD EPYC, Intel Xeon).", "rev-vdW-DF2 force constants of an adsorbate by finite differences in our DFT code, 4 runs (153 atoms): 1,741 to 5,138 s each on 16 vCPUs (Intel Xeon)."]}